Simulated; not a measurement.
{"formula": "Cs2LiNbTe4", "space_group": "Fddd", "property": "Bader charges", "method": {"name": "r²SCAN+rVV10, with Bader's analysis of the density", "program": "our DFT code", "known_error": "In our tests on over 100 crystals, our DFT code's and VASP's mean charges of an element differed by 0.01 e in the median, and by about 0.3 e at most, in perchlorates, where our DFT code's match a calculation with all the electrons."}, "notes": ["A Bader charge is not an oxidation state: in a salt it's usually smaller, and in an alloy it also counts how the atoms share the space.", "Our own script averages the atoms' charges, and gives any maximum of the density on a bond between two like atoms of a non-metal or metalloid to those atoms.", "The values leave out spin–orbit coupling.", "The remaining notes are on the crystal's structure and ground state.", "The gap in r²SCAN+rVV10 is typically 20 to 30% too narrow, by our tests."], "structure": {"origin_choice": 2, "cell": {"a": 6.542, "b": 14.741, "c": 26.915}, "sites": [["Cs", "16g", 0.125, 0.125, 0.3033], ["Li", "8a", 0.125, 0.125, 0.125], ["Nb", "8b", 0.125, 0.125, 0.625], ["Te", "32h", 0.1092, 0.2733, 0.8193]], "relaxed_in": "r²SCAN+rVV10", "starting_structure": "a calculated one from the Alexandria database"}, "values": {"mean_charges_e": {"Cs": 0.8, "Li": 0.87, "Nb": 1.34, "Te": -0.95}, "mean_basin_volumes_Å3": {"Cs": 41.8, "Li": 3.9, "Nb": 18.3, "Te": 54.4}}, "ground_state": {"method": "r²SCAN+rVV10", "program": "our DFT code", "energy_above_hull_meV_per_atom": 25, "magnetic_order": "none"}, "notes_on_the_results": {"notes": ["The remaining notes are on the crystal's structure and ground state.", "Another structure of this formula, one built by analogy with a form of Cs₂LiNbSe₄, in space group Fddd too but with its atoms arranged differently, lies 19 meV per atom below the crystal."]}, "run_times": {"this_property": ["Our DFT code, r²SCAN+rVV10 single point with Bader charges (16 atoms, 81 k-points): 20 s on 16 vCPUs (Intel Xeon)."]}}